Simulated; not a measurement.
{"formula": "NaMg2In2Cl7", "space_group": "C2/m", "property": "refractive index and optical absorption", "method": {"name": "r²SCAN+rVV10 by independent particles, moved to HSE06's gap, without excitons, local fields, phonons or spin–orbit coupling", "program": "dft", "known_error": "In our tests on 54 crystals with direct gaps over 1.2 eV, it missed the refractive index measured below the gap by 3% on average, while Abbe numbers were about a quarter too high, and absorption near the edge was often only half the measured."}, "notes": ["The onsets rest on HSE06's gap, which is too narrow in such halides, and leave out excitons, which lower a real edge and so take back part of that error. In our tests on five, that gap lay from 1.5 eV under the measured edge of absorption to 0.3 above it.", "Coordinates of k are in the reciprocal axes of the conventional cell.", "The remaining notes are on the crystal's structure and ground state.", "The gap of a halide in r²SCAN+rVV10 is typically 25 to 35% too narrow, by our tests."], "structure": {"cell": {"a": 6.962, "b": 6.941, "c": 12.941, "beta": 101.23}, "sites": [["Na", "2a", 0, 0, 0], ["Mg", "4i", 0.4304, 0, 0.8049], ["In", "4i", 0.1807, 0, 0.3697], ["Cl", "2b", 0, 0.5, 0], ["Cl", "4i", 0.3772, 0, 0.6122], ["Cl", "8j", 0.1903, 0.2539, 0.8137]], "relaxed_in": "r²SCAN+rVV10", "starting_structure": "a calculated one from the Alexandria database"}, "values": {"refractive_index_at_long_wavelengths": 1.88, "electronic_permittivity": 3.52, "refractive_index_at_589_nm": 1.94, "refractive_index_at_589_nm_by_polarisation": {"at 33° from c": 1.93, "along b": 1.93, "at 22° from a": 1.95}, "birefringence_at_long_wavelengths": 0.014, "birefringence_at_589_nm": 0.017, "abbe_number": 21, "onset_of_direct_absorption_at_1_per_μm_eV": 4.25, "onset_above_band_gap_eV": 0.08, "onset_of_direct_absorption_at_10_per_μm_eV": 4.33, "direct_absorption_at_589_nm_per_μm": 0, "efficiency_of_an_ideal_solar_cell_0.5_μm_thick_by_direct_absorption_percent": 0.0}, "ground_state": {"method": "r²SCAN+rVV10", "program": "dft", "energy_above_hull_meV_per_atom": 80, "magnetic_order": "none"}, "notes_on_the_results": {"notes": ["Every transition is moved up by 0.56 eV, which makes the least direct gap 4.17 eV, as in HSE06. That is also its band gap.", "The transition across r²SCAN+rVV10's least direct gap, at the zone-boundary point k = (0.5, 0.5, −0.5), is forbidden or nearly so: its Kane energy 2|p|²/m is under 0.01 eV. The first transition at that point whose mean Kane energy is 1 eV or more lies 0.14 eV higher.", "The polarisations' onsets lie close together: their spread, from where one reaches 1 per μm to where all do, is 0.06 eV.", "Up to 11 eV, the mean ε₂, smoothed by 0.1 eV, has peaks of 2.6 at 5.0 eV, 5.2 at 6.2 eV and 5.3 at 10.8 eV."]}, "run_times": {"this_property": ["HSE06 single point with band energies (12 atoms, 18 k-points, bands at 2 k-points): 6 s on 16 vCPUs (AMD EPYC).", "r²SCAN+rVV10 single point with independent-particle optics (12 atoms, 64 k-points, 108 bands, k·p interpolation between the k-points): 27 s on 4 vCPUs (AMD EPYC).", "r²SCAN+rVV10 single point with independent-particle optics (12 atoms, 64 k-points, 1 k-point for the optics, 29 empty bands): 14 s on 4 vCPUs (AMD EPYC).", "Together these used 4.3 vCPU-minutes."]}}